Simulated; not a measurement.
{"material": "Nb(110) on LaScO₃(100) (orthorhombic perovskite structure)", "family": "metal films on oxides and halides", "design": {"metal": "Nb(110)", "substrate": "LaScO3(100)"}, "interface": "Nb(110) on LaScO₃(100) (orthorhombic perovskite structure)", "metal_structure": "bcc", "model": "A clean film on a clean face, at 0 K. It is strained to a common cell with at least six of its atoms to a layer, and never to a smaller one or a multiple of that, even where the two lattices match, so it usually meets the face at many different sites. The work of adhesion is the work to part them, or twice the metal's surface energy if that is less. The contact angle follows from it by the Young–Dupré equation.", "method": "r²SCAN+rVV10 with PAW at 450 eV, in the DFT code. The learned potential PET-MAD searched for the face's reconstruction and the film's placing, and DFT relaxed the lowest that it found, with the ceramic's lower half held and the film's outer layers rigid. There is no dipole correction. Each material's crystal and surface energy, and an insulator's band edges, were calculated once beforehand, and aren't among this design's timed runs.", "check_against_measurements": {"summary": "The work of adhesion was compared with published wetting, mostly read at second hand (Harding 1970, Ogino 1973, Li 1992, Gladkikh 2015, and others). Nearly all is of liquid drops, whose works were divided by 0.78, the median ratio of the liquids' measured tensions to the calculated surface energies. On 46 pairs, changes were 0.73 J/m² off, against 0.84 for predicting none, but changes of substrate alone were no better than predicting none, and Fe, Co and Ni on silica came out about 1 J/m² too low. So the least change is supported only for a change of metal. A single contact angle, fitted to all pairs, does better, at 0.60. Pairs that reacted in the laboratory were left out, though some are allowed here, such as Ti on MgO. The angle was not scored, and the height and the barrier are unchecked. Three pairs that were found later, on Y₂O₃ and BaTiO₃, were missed by 0.4 to 0.6 J/m², and leave those figures nearly as they are. Only 16 of the listed crystals were compared, so the rest are unchecked, as are films of Sb, Bi and compounds.", "properties": {"work of adhesion": {"bar": "missed, with an error in a change of 0.73 J/m² where at most 0.45 was allowed, and 73% of signs right where 80% were needed", "least_change_taken_as_resolved": "0.8 J/m²"}}, "failed": {"a work of adhesion's change between two substrates": "an error in a change of 0.68 J/m², against a bar of 0.45 and 0.60 for predicting no change"}}, "work_of_adhesion_J_per_m2": 2.04, "work_to_part_J_per_m2": 2.04, "work_to_part_before_sides_relax_J_per_m2": 3.04, "work_to_part_by_PET_MAD_J_per_m2": 1.68, "given_back_as_sides_relax_J_per_m2": {"film": 0.1, "ceramic": 0.9}, "contact_angle_degrees": 100, "metal_surface_energy_J_per_m2": 2.48, "ceramic_surface_energy_mean_of_both_faces_J_per_m2": 1.45, "first_layer_above_highest_ceramic_atom_angstrom": 1.51, "first_layer_to_nearest_ceramic_atom": {"Nb–O": {"least_angstrom": 2.16, "mean_angstrom": 2.34, "film_atoms": 6, "film_atoms_near_the_least": 5, "near_means_within_angstrom": 0.35}, "Nb–La": {"least_angstrom": 3.14, "mean_angstrom": 3.48, "film_atoms": 6, "film_atoms_near_the_least": 4, "near_means_within_angstrom": 0.35}, "Nb–Sc": {"least_angstrom": 2.99, "mean_angstrom": 3.46, "film_atoms": 6, "film_atoms_near_the_least": 2, "near_means_within_angstrom": 0.35}}, "in_the_top_angstrom_of_a_cell_of_the_bare_face": "4 O, 1 La and 2 Sc", "area_angstrom2": 45.7, "film_principal_strains": [-0.0001, -0.0076], "angle_as_laid_between_film_shortest_in_plane_bond_and_face_shortest_repeat_degrees": 0.0, "k_mesh": [5, 3, 1], "electron_barrier_with_HSE06_edges_eV": 1.33, "ceramic_HSE06_gap_on_its_mesh_eV": 5.86, "barrier_range_over_the_middle_atoms_eV": 0.25, "barrier_definition": "The bulk's HSE06 conduction edge, lined up on the electrostatic potential at the slab's middle atoms, less the slab's r²SCAN+rVV10 Fermi level. The range is the span of those atoms' line-ups. That span is between single sites of a thin, relaxed slab, and isn't the mean's error. In 173 test designs the innermost atoms alone moved the mean by at most about 0.25 eV.", "bulk_HSE06_and_r2SCAN_edges_seconds_on_16_CPUs": 309, "crystals": ["LaScO₃ is indexed in Pnma, with a = 5.776 Å, b = 8.071 Å, c = 5.665 Å, as DFT relaxed it. It started from the Crystallography Open Database's entry 1532823, which PET-MAD relaxed first."], "structure_relaxed_by_PET_MAD": {"cell_angstrom": [[0.0, 5.665, 0.0], [-8.071, 0.0, 0.0], [0.0, 0.0, 30.459]], "elements": ["O", "O", "La", "O", "Sc", "Sc", "O", "La", "O", "O", "O", "O", "La", "O", "Sc", "Sc", "O", "La", "O", "O", "O", "O", "La", "O", "Sc", "Sc", "O", "La", "O", "O", "O", "O", "La", "O", "Sc", "Sc", "O", "La", "O", "O", "Nb", "Nb", "Nb", "Nb", "Nb", "Nb", "Nb", "Nb", "Nb", "Nb", "Nb", "Nb", "Nb", "Nb", "Nb", "Nb", "Nb", "Nb", "Nb", "Nb", "Nb", "Nb", "Nb", "Nb"], "positions_angstrom": [[-4.155, 0.891, 5.501], [-7.952, 0.891, 5.5], [-2.018, 0.109, 6.211], [-6.054, 3.338, 6.114], [-7.97, 2.668, 6.434], [-4.138, 2.668, 6.433], [-2.018, 2.457, 6.499], [-6.055, 5.635, 6.536], [-3.653, 4.466, 7.526], [-0.382, 4.466, 7.526], [-4.447, 1.719, 8.154], [-7.659, 1.718, 8.153], [-2.019, 2.933, 8.971], [-6.054, 5.099, 9.076], [-8.049, 5.636, 9.234], [-4.059, 5.636, 9.233], [-2.018, 0.529, 9.326], [-6.054, 2.774, 9.602], [-3.618, 3.99, 10.446], [-0.418, 3.99, 10.446], [-4.428, 1.137, 11.011], [-7.69, 1.135, 11.01], [-2.011, 5.593, 11.83], [-6.058, 3.313, 12.121], [-0.05, 2.82, 12.148], [-3.991, 2.827, 12.143], [-2.021, 2.258, 12.306], [-6.066, 0.047, 12.353], [-3.559, 4.501, 13.401], [-0.466, 4.477, 13.421], [-4.284, 1.725, 13.928], [-7.832, 1.678, 13.93], [-2.008, 2.879, 14.749], [-6.05, 5.276, 14.683], [-0.018, 5.683, 15.139], [-4.003, 5.722, 15.07], [-2.013, 0.541, 15.506], [-6.078, 2.953, 14.987], [-3.839, 4.001, 16.404], [-0.2, 3.744, 16.323], [-4.683, 5.377, 17.946], [-4.701, 8.194, 17.928], [-7.488, 7.606, 17.867], [-10.108, 6.563, 17.662], [-7.376, 4.776, 18.022], [-10.099, 9.331, 17.806], [-3.37, 4.617, 20.21], [-3.386, 7.452, 20.209], [-6.088, 6.516, 20.292], [-8.785, 5.571, 20.217], [-6.061, 9.338, 20.272], [-8.763, 8.391, 20.203], [-4.734, 5.567, 22.629], [-4.734, 8.399, 22.629], [-7.425, 7.455, 22.629], [-10.115, 6.511, 22.629], [-7.425, 4.623, 22.629], [-10.115, 9.343, 22.629], [-3.389, 4.623, 24.959], [-3.389, 7.455, 24.959], [-6.079, 6.511, 24.959], [-8.77, 5.567, 24.959], [-6.079, 9.343, 24.959], [-8.77, 8.399, 24.959]]}, "structure_relaxed_by_DFT": {"cell_angstrom": [[0.0, 5.665, 0.0], [-8.071, 0.0, 0.0], [0.0, 0.0, 30.459]], "elements": ["O", "O", "La", "O", "Sc", "Sc", "O", "La", "O", "O", "O", "O", "La", "O", "Sc", "Sc", "O", "La", "O", "O", "O", "O", "La", "O", "Sc", "Sc", "O", "La", "O", "O", "O", "O", "La", "O", "Sc", "Sc", "O", "La", "O", "O", "Nb", "Nb", "Nb", "Nb", "Nb", "Nb", "Nb", "Nb", "Nb", "Nb", "Nb", "Nb", "Nb", "Nb", "Nb", "Nb", "Nb", "Nb", "Nb", "Nb", "Nb", "Nb", "Nb", "Nb"], "positions_angstrom": [[-4.155, 0.891, 5.501], [-7.952, 0.891, 5.5], [-2.018, 0.109, 6.211], [-6.054, 3.338, 6.114], [-7.97, 2.668, 6.434], [-4.138, 2.668, 6.433], [-2.018, 2.457, 6.499], [-6.055, 5.635, 6.536], [-3.653, 4.466, 7.526], [-0.382, 4.466, 7.526], [-4.447, 1.719, 8.154], [-7.659, 1.718, 8.153], [-2.019, 2.933, 8.971], [-6.054, 5.099, 9.076], [-8.049, 5.636, 9.234], [-4.059, 5.636, 9.233], [-2.018, 0.529, 9.326], [-6.054, 2.774, 9.602], [-3.618, 3.99, 10.446], [-0.418, 3.99, 10.446], [-4.435, 1.139, 10.988], [-7.689, 1.137, 10.984], [-2.01, 5.592, 11.849], [-6.059, 3.321, 12.06], [-0.048, 2.813, 12.168], [-3.999, 2.818, 12.156], [-2.024, 2.255, 12.274], [-6.073, 0.043, 12.37], [-3.566, 4.502, 13.368], [-0.464, 4.48, 13.378], [-4.314, 1.718, 13.91], [-7.802, 1.662, 13.9], [-2.036, 2.878, 14.792], [-6.05, 5.22, 14.664], [-0.025, 5.655, 15.112], [-4.004, 5.692, 15.043], [-2.01, 0.518, 15.444], [-6.089, 2.916, 15.068], [-3.843, 4.045, 16.37], [-0.209, 3.775, 16.248], [-4.735, 5.446, 17.931], [-4.641, 8.275, 17.925], [-7.411, 7.463, 17.926], [-10.102, 6.563, 17.654], [-7.368, 4.694, 17.983], [-10.081, 9.301, 17.84], [-3.362, 4.614, 20.186], [-3.369, 7.436, 20.178], [-6.067, 6.504, 20.24], [-8.753, 5.567, 20.181], [-6.04, 9.338, 20.239], [-8.76, 8.383, 20.188], [-4.72, 5.564, 22.537], [-4.72, 8.396, 22.537], [-7.41, 7.452, 22.537], [-10.101, 6.508, 22.537], [-7.41, 4.62, 22.537], [-10.101, 9.34, 22.537], [-3.375, 4.62, 24.867], [-3.375, 7.452, 24.867], [-6.065, 6.508, 24.867], [-8.756, 5.564, 24.867], [-6.065, 9.34, 24.867], [-8.756, 8.396, 24.867]]}, "notes_on_the_results": {"warnings": ["The ceramic's top, from which the height is taken, is at its highest O, and 0.45 Å above the bare face's. Of the atoms in its outer 1 Å, 3 of 3 O have risen by 0.14 to 0.45 Å, 1 of 2 Sc has risen by 0.13 Å and 1 of 1 La has sunk by 0.14 Å. The rest have kept their heights within 0.1 Å."]}, "run_times": ["search of a film's placings with PET-MAD (64 atoms): 64 s on 16 vCPUs (AMD EPYC).", "r²SCAN+rVV10 relaxation of a slab, 5 runs (24 to 64 atoms): 30 to 271 s each on 16 vCPUs (AMD EPYC).", "r²SCAN+rVV10 levels of a slab (64 atoms): 49 s on 16 vCPUs (AMD EPYC)."]}